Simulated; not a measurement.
{"material": "amorphous MgO on Si", "family": "amorphous insulators on silicon, germanium and other cubic channels", "design": {"channel": "Si", "host": "Mg", "guest": null, "share": 0.3, "nitrogen": 0}, "what": "one periodic stack of amorphous MgO and Si(001), with two interfaces", "formula": "Mg73O89Si88", "method": "A stack is periodic, with two abrupt interfaces on Si(001), and has no native oxide, interlayer, hydrogen or fixed charge. The insulator has just enough extra anions to take the electrons of the faces' cut bonds. The insulator was melted and quenched between the faces by the learned potential PET-MAD, with every mass set to 25 u, under restraints that keep the channel whole, its back bonds free of anions, the anions apart and the film unpolarised. Then r²SCAN relaxed it for up to about eight steps at one k-point, with the channel's inner planes held, and lined up the two sides by the potentials at their atoms. The insulator's edges are medians over 6 cells of the glass alone, which PET-MAD quenched and r²SCAN relaxed. They are from PBE0 with 1/ε∞ of exact exchange, in one snapshot of PET-MAD's zero-point and 300 K vibrations. The channel's edges are HSE06's at r²SCAN's lattice, with the valence edge raised as spin–orbit coupling raises r²SCAN's. The code is our DFT code, but for the channel's lattice and spin–orbit shift and the glass's ε∞, which are VASP's.", "check_against_measurements": {"summary": "This method failed its check, against internal photoemission from one group on 12 channels and photoemission from seven groups on silicon. Between channels, a change in the insulator's conduction edge over the channel's valence edge was 0.68 eV off (root mean square), where 0.5 was allowed and predicting no change gives 0.70. A change of insulator was 0.69 eV off for electrons, against 0.64, and 0.87 for holes, against 0.92. Without silica, both were about twice as far off as predicting no change. Against internal photoemission, the conduction edges of insulators other than silica lay 0.5 eV too low on silicon, on average, and 0.5 eV too high on germanium. Barriers for holes were 0.7 eV too high on average, and Al₂O₃'s and HfO₂'s on silicon 0.9 to 2.3 eV too high. Nine of the alloy channels weren't compared, SiGe among them. The channel's gap, which the barrier for electrons subtracts, is unchecked, as are the density, the permittivity and the bonds.", "properties": {}}, "caveats": ["The potential feels no long-range field, and it sets where the ions near the interface end up, and so the interface's dipole. Melting eight pairs again in r²SCAN moved their mean barriers by up to 0.7 eV, and the standard errors leave that out.", "A stack has a gap if r²SCAN gives it over 0.3 eV at its one k-point. The others are averaged in, and the mean is unsound if they are the majority.", "By our own rule, a cell is partly crystallised if its cations' strongest Bragg peak is over half a perfect crystal's. Glassy ones have 0.15 to 0.4 of it, and some lie between.", "The hybrid's gaps of these glasses can miss those of real films by about 2 eV either way. Silica's is 9.9 eV against a measured 8.9 (Afanas'ev and Stesmans, 2000)."], "against_photoemission": "In this design's mean, the insulator's conduction edge over the channel's valence edge is 0.89 eV below one group's measured value, and the barrier for holes is 0.45 eV above what follows from that group's gap of the insulator.", "this_stack": {"electron_barrier_ev": 1.03, "hole_barrier_ev": 3.514, "r2scan_gap_at_one_k_point_ev": 1.077}, "mean_of_all_stacks": {"electron_barrier_ev": 1.363, "hole_barrier_ev": 3.18, "percent_with_a_gap": 100.0}, "partly_crystallised": false, "strongest_bragg_peak_of_the_cations": 0.166, "mean_atom_of_the_channel_faces": {"bonds_to_insulator_anions": 2.0, "bonds_to_insulator_cations": 0.125, "bonds_along_the_face": 0.0, "share_with_under_four_bonds": 0.0}, "largest_force_left_ev_angstrom": 0.089, "quench_ps": 14.7, "structure_from_learned_potential": {"lattice_angstrom": [[10.88, 0.0, 0.0], [0.0, 10.88, 0.0], [0.0, 0.0, 31.46]], "sites_fractional": [["Si", 0.9803, 0.9887, 0.4347], ["Si", 0.273, 0.2672, 0.4344], ["Si", 0.0346, 0.5327, 0.4304], ["Si", 0.2437, 0.7382, 0.4314], ["Si", 0.5225, 0.0234, 0.4314], ["Si", 0.733, 0.227, 0.4326], ["Si", 0.4827, 0.4816, 0.4386], ["Si", 0.7803, 0.7699, 0.4343], ["Si", 0.1309, 0.376, 0.3911], ["Si", 0.3791, 0.1293, 0.3891], ["Si", 0.1283, 0.882, 0.3917], ["Si", 0.3817, 0.6219, 0.3907], ["Si", 0.6264, 0.3788, 0.3931], ["Si", 0.8752, 0.1248, 0.3888], ["Si", 0.6291, 0.8728, 0.3918], ["Si", 0.884, 0.6312, 0.3885], ["Si", 0.0023, 0.2525, 0.3473], ["Si", 0.2519, 0.0033, 0.3469], ["Si", 0.0054, 0.7577, 0.3456], ["Si", 0.2531, 0.5012, 0.3463], ["Si", 0.5046, 0.2552, 0.3464], ["Si", 0.7504, 0.9983, 0.346], ["Si", 0.503, 0.75, 0.3474], ["Si", 0.752, 0.502, 0.348], ["Si", 0.125, 0.125, 0.3026], ["Si", 0.375, 0.375, 0.3026], ["Si", 0.125, 0.625, 0.3026], ["Si", 0.375, 0.875, 0.3026], ["Si", 0.625, 0.125, 0.3026], ["Si", 0.875, 0.375, 0.3026], ["Si", 0.625, 0.625, 0.3026], ["Si", 0.875, 0.875, 0.3026], ["Si", 0.0, 0.0, 0.2594], ["Si", 0.25, 0.25, 0.2594], ["Si", 0.0, 0.5, 0.2594], ["Si", 0.25, 0.75, 0.2594], ["Si", 0.5, 0.0, 0.2594], ["Si", 0.75, 0.25, 0.2594], ["Si", 0.5, 0.5, 0.2594], ["Si", 0.75, 0.75, 0.2594], ["Si", 0.125, 0.375, 0.2161], ["Si", 0.375, 0.125, 0.2161], ["Si", 0.125, 0.875, 0.2161], ["Si", 0.375, 0.625, 0.2161], ["Si", 0.625, 0.375, 0.2161], ["Si", 0.875, 0.125, 0.2161], ["Si", 0.625, 0.875, 0.2161], ["Si", 0.875, 0.625, 0.2161], ["Si", 0.0, 0.25, 0.1729], ["Si", 0.25, 0.0, 0.1729], ["Si", 0.0, 0.75, 0.1729], ["Si", 0.25, 0.5, 0.1729], ["Si", 0.5, 0.25, 0.1729], ["Si", 0.75, 0.0, 0.1729], ["Si", 0.5, 0.75, 0.1729], ["Si", 0.75, 0.5, 0.1729], ["Si", 0.125, 0.125, 0.1297], ["Si", 0.375, 0.375, 0.1297], ["Si", 0.125, 0.625, 0.1297], ["Si", 0.375, 0.875, 0.1297], ["Si", 0.625, 0.125, 0.1297], ["Si", 0.875, 0.375, 0.1297], ["Si", 0.625, 0.625, 0.1297], ["Si", 0.875, 0.875, 0.1297], ["Si", 0.9941, 0.004, 0.0873], ["Si", 0.2446, 0.2576, 0.0862], ["Si", 0.9972, 0.5013, 0.0859], ["Si", 0.2497, 0.7474, 0.0867], ["Si", 0.4976, 0.0034, 0.089], ["Si", 0.7479, 0.2546, 0.0859], ["Si", 0.4967, 0.5025, 0.0846], ["Si", 0.7481, 0.7502, 0.0855], ["Si", 0.1169, 0.3759, 0.0406], ["Si", 0.3802, 0.1374, 0.0473], ["Si", 0.1198, 0.8776, 0.0473], ["Si", 0.3644, 0.6175, 0.0398], ["Si", 0.6278, 0.3853, 0.0411], ["Si", 0.8735, 0.1284, 0.0428], ["Si", 0.6129, 0.8736, 0.0456], ["Si", 0.8744, 0.6274, 0.0415], ["Si", 0.9761, 0.2676, 0.9962], ["Si", 0.2614, 0.9975, 0.0111], ["Si", 0.0196, 0.7385, 0.0019], ["Si", 0.2144, 0.5155, 0.9942], ["Si", 0.5174, 0.2422, 0.0007], ["Si", 0.7181, 0.0222, 0.0074], ["Si", 0.4621, 0.7756, 0.0024], ["Si", 0.7739, 0.4868, 0.996], ["O", 0.7701, 0.5975, 0.6361], ["O", 0.5342, 0.1835, 0.6312], ["O", 0.1431, 0.8024, 0.6263], ["Mg", 0.3408, 0.8712, 0.9297], ["Mg", 0.6875, 0.6441, 0.7451], ["O", 0.8779, 0.881, 0.4462], ["Mg", 0.9813, 0.239, 0.6874], ["Mg", 0.5652, 0.0856, 0.5219], ["Mg", 0.4369, 0.0589, 0.7723], ["O", 0.9509, 0.3071, 0.7445], ["O", 0.2335, 0.2504, 0.5715], ["Mg", 0.2344, 0.0929, 0.8346], ["O", 0.5406, 0.6365, 0.78], ["Mg", 0.612, 0.4049, 0.9206], ["O", 0.888, 0.8156, 0.6639], ["O", 0.4782, 0.283, 0.9523], ["O", 0.2615, 0.4806, 0.5332], ["Mg", 0.6279, 0.508, 0.6565], ["Mg", 0.9304, 0.86, 0.7629], ["O", 0.1324, 0.1529, 0.7078], ["O", 0.9739, 0.318, 0.8629], ["Mg", 0.5148, 0.9972, 0.627], ["Mg", 0.2245, 0.6575, 0.5192], ["O", 0.8409, 0.9882, 0.7324], ["O", 0.4498, 0.9835, 0.5655], ["Mg", 0.3035, 0.8006, 0.8483], ["O", 0.224, 0.0656, 0.9677], ["Mg", 0.3471, 0.3196, 0.828], ["O", 0.7144, 0.2893, 0.8889], ["O", 0.2947, 0.0717, 0.6355], ["Mg", 0.1042, 0.0612, 0.9216], ["O", 0.0612, 0.7335, 0.5294], ["O", 0.9735, 0.0712, 0.5664], ["O", 0.9035, 0.1102, 0.6502], ["Mg", 0.8429, 0.9881, 0.5981], ["O", 0.1997, 0.9826, 0.5438], ["Mg", 0.9443, 0.499, 0.7436], ["O", 0.9958, 0.652, 0.8753], ["O", 0.872, 0.3745, 0.9893], ["Mg", 0.7604, 0.3258, 0.7423], ["Mg", 0.7378, 0.8544, 0.5284], ["Mg", 0.3427, 0.3266, 0.5161], ["Mg", 0.9326, 0.229, 0.5978], ["O", 0.5012, 0.395, 0.8109], ["O", 0.2869, 0.4523, 0.7409], ["O", 0.5185, 0.5355, 0.8922], ["Mg", 0.4387, 0.7941, 0.6959], ["Mg", 0.9684, 0.9722, 0.6863], ["O", 0.4193, 0.8389, 0.6359], ["Mg", 0.104, 0.735, 0.9159], ["Mg", 0.1891, 0.6013, 0.7519], ["Mg", 0.611, 0.211, 0.8403], ["O", 0.1932, 0.2427, 0.7958], ["O", 0.6903, 0.9644, 0.636], ["Mg", 0.9021, 0.657, 0.8168], ["Mg", 0.4644, 0.4783, 0.7586], ["O", 0.6329, 0.746, 0.5617], ["Mg", 0.8357, 0.4808, 0.5954], ["Mg", 0.6134, 0.0539, 0.9273], ["O", 0.3372, 0.9501, 0.8148], ["Mg", 0.7146, 0.8888, 0.8436], ["O", 0.738, 0.7718, 0.8954], ["O", 0.6572, 0.0436, 0.8685], ["O", 0.756, 0.7223, 0.4835], ["Mg", 0.7458, 0.76, 0.6125], ["O", 0.7955, 0.5194, 0.5371], ["O", 0.6172, 0.7579, 0.7026], ["Mg", 0.8252, 0.6133, 0.897], ["O", 0.9411, 0.0231, 0.8971], ["Mg", 0.7347, 0.8889, 0.6919], ["O", 0.4755, 0.9843, 0.4782], ["O", 0.3799, 0.3706, 0.4512], ["O", 0.7689, 0.5411, 0.8402], ["Mg", 0.3386, 0.5233, 0.9013], ["Mg", 0.0921, 0.4918, 0.6455], ["O", 0.2306, 0.2168, 0.4806], ["Mg", 0.7207, 0.1585, 0.6503], ["O", 0.8728, 0.8251, 0.5711], ["O", 0.9749, 0.7969, 0.9571], ["Mg", 0.9142, 0.6416, 0.512], ["O", 0.8634, 0.6896, 0.7532], ["O", 0.5375, 0.4791, 0.6012], ["O", 0.9713, 0.5045, 0.4754], ["O", 0.1243, 0.638, 0.9826], ["O", 0.145, 0.6284, 0.4454], ["O", 0.3364, 0.7026, 0.5681], ["O", 0.7683, 0.4928, 0.7193], ["O", 0.4965, 0.8043, 0.8534], ["Mg", 0.8755, 0.3896, 0.5058], ["O", 0.2658, 0.5151, 0.6307], ["Mg", 0.1185, 0.4084, 0.562], ["Mg", 0.4773, 0.8019, 0.5772], ["Mg", 0.035, 0.9147, 0.5337], ["Mg", 0.2127, 0.8872, 0.7704], ["Mg", 0.8639, 0.6469, 0.6865], ["Mg", 0.0492, 0.1494, 0.7673], ["O", 0.7972, 0.2565, 0.4779], ["O", 0.7684, 0.307, 0.6093], ["O", 0.9868, 0.2955, 0.5408], ["O", 0.2893, 0.6817, 0.6967], ["O", 0.7461, 0.9735, 0.9604], ["O", 0.3681, 0.92, 0.7331], ["Mg", 0.4934, 0.8137, 0.7886], ["Mg", 0.3355, 0.9308, 0.5098], ["O", 0.2636, 0.6812, 0.8929], ["O", 0.7401, 0.2427, 0.7975], ["O", 0.4814, 0.7519, 0.9526], ["O", 0.8801, 0.8433, 0.8222], ["Mg", 0.0871, 0.372, 0.8183], ["O", 0.4338, 0.1605, 0.8319], ["Mg", 0.1785, 0.2022, 0.6282], ["O", 0.733, 0.5271, 0.9483], ["O", 0.0505, 0.319, 0.638], ["Mg", 0.4832, 0.9937, 0.8545], ["O", 0.6256, 0.1271, 0.4473], ["O", 0.047, 0.5329, 0.7936], ["Mg", 0.3753, 0.5216, 0.5797], ["O", 0.4897, 0.2422, 0.5418], ["O", 0.0112, 0.5398, 0.5933], ["Mg", 0.3456, 0.5093, 0.6848], ["O", 0.24, 0.4476, 0.9491], ["O", 0.0831, 0.8801, 0.7251], ["Mg", 0.1094, 0.7525, 0.6846], ["Mg", 0.3865, 0.1565, 0.5845], ["Mg", 0.8107, 0.3646, 0.8403], ["O", 0.091, 0.008, 0.8026], ["O", 0.3496, 0.8804, 0.9953], ["Mg", 0.8503, 0.8853, 0.9243], ["Mg", 0.2863, 0.0481, 0.6971], ["Mg", 0.0168, 0.7219, 0.5906], ["O", 0.008, 0.0403, 0.4829], ["O", 0.2258, 0.4361, 0.8584], ["Mg", 0.2903, 0.7002, 0.6296], ["Mg", 0.3475, 0.1584, 0.9294], ["O", 0.678, 0.1976, 0.7099], ["O", 0.5076, 0.4389, 0.6975], ["Mg", 0.515, 0.2545, 0.6909], ["O", 0.0132, 0.2269, 0.948], ["O", 0.7308, 0.0305, 0.5371], ["Mg", 0.1243, 0.3347, 0.9038], ["O", 0.2132, 0.1816, 0.8899], ["O", 0.3901, 0.1769, 0.7258], ["O", 0.596, 0.9684, 0.7866], ["Mg", 0.5686, 0.7128, 0.902], ["O", 0.4418, 0.0132, 0.9165], ["Mg", 0.2563, 0.9271, 0.6], ["Mg", 0.644, 0.6019, 0.5231], ["Mg", 0.125, 0.1506, 0.5294], ["Mg", 0.7175, 0.087, 0.7615], ["Mg", 0.8704, 0.1275, 0.5157], ["Mg", 0.8783, 0.1942, 0.8977], ["Mg", 0.5942, 0.3147, 0.5875], ["Mg", 0.1496, 0.6028, 0.8431], ["O", 0.0409, 0.5833, 0.697], ["Mg", 0.5828, 0.5403, 0.8327], ["O", 0.2928, 0.7837, 0.4773], ["O", 0.1732, 0.9012, 0.8933], ["O", 0.2224, 0.72, 0.7993], ["O", 0.5314, 0.5346, 0.4826], ["Mg", 0.2486, 0.2781, 0.7385], ["O", 0.6159, 0.1286, 0.9906], ["Mg", 0.0148, 0.9285, 0.8506]]}, "structure_after_r2scan": {"lattice_angstrom": [[10.88, 0.0, 0.0], [0.0, 10.88, 0.0], [0.0, 0.0, 31.46]], "sites_fractional": [["Si", 0.9827, 0.9855, 0.4318], ["Si", 0.2725, 0.2606, 0.4328], ["Si", 0.0308, 0.5262, 0.4295], ["Si", 0.2422, 0.7307, 0.4307], ["Si", 0.5199, 0.0172, 0.4292], ["Si", 0.732, 0.2198, 0.4309], ["Si", 0.4837, 0.4752, 0.4398], ["Si", 0.7826, 0.766, 0.4315], ["Si", 0.1295, 0.3712, 0.3908], ["Si", 0.3784, 0.1253, 0.3876], ["Si", 0.1313, 0.8781, 0.391], ["Si", 0.3832, 0.6171, 0.3913], ["Si", 0.6275, 0.3764, 0.3935], ["Si", 0.8762, 0.1226, 0.3873], ["Si", 0.6279, 0.8675, 0.3908], ["Si", 0.8842, 0.6263, 0.3871], ["Si", 0.0016, 0.2514, 0.3462], ["Si", 0.2512, 0.0011, 0.3458], ["Si", 0.0051, 0.7559, 0.3452], ["Si", 0.2522, 0.4992, 0.3465], ["Si", 0.5043, 0.2545, 0.3462], ["Si", 0.7487, 0.9962, 0.3455], ["Si", 0.5005, 0.7468, 0.3469], ["Si", 0.7505, 0.4996, 0.3473], ["Si", 0.125, 0.125, 0.3026], ["Si", 0.375, 0.375, 0.3026], ["Si", 0.125, 0.625, 0.3026], ["Si", 0.375, 0.875, 0.3026], ["Si", 0.625, 0.125, 0.3026], ["Si", 0.875, 0.375, 0.3026], ["Si", 0.625, 0.625, 0.3026], ["Si", 0.875, 0.875, 0.3026], ["Si", 0.0, 0.0, 0.2594], ["Si", 0.25, 0.25, 0.2594], ["Si", 0.0, 0.5, 0.2594], ["Si", 0.25, 0.75, 0.2594], ["Si", 0.5, 0.0, 0.2594], ["Si", 0.75, 0.25, 0.2594], ["Si", 0.5, 0.5, 0.2594], ["Si", 0.75, 0.75, 0.2594], ["Si", 0.125, 0.375, 0.2161], ["Si", 0.375, 0.125, 0.2161], ["Si", 0.125, 0.875, 0.2161], ["Si", 0.375, 0.625, 0.2161], ["Si", 0.625, 0.375, 0.2161], ["Si", 0.875, 0.125, 0.2161], ["Si", 0.625, 0.875, 0.2161], ["Si", 0.875, 0.625, 0.2161], ["Si", 0.0, 0.25, 0.1729], ["Si", 0.25, 0.0, 0.1729], ["Si", 0.0, 0.75, 0.1729], ["Si", 0.25, 0.5, 0.1729], ["Si", 0.5, 0.25, 0.1729], ["Si", 0.75, 0.0, 0.1729], ["Si", 0.5, 0.75, 0.1729], ["Si", 0.75, 0.5, 0.1729], ["Si", 0.125, 0.125, 0.1297], ["Si", 0.375, 0.375, 0.1297], ["Si", 0.125, 0.625, 0.1297], ["Si", 0.375, 0.875, 0.1297], ["Si", 0.625, 0.125, 0.1297], ["Si", 0.875, 0.375, 0.1297], ["Si", 0.625, 0.625, 0.1297], ["Si", 0.875, 0.875, 0.1297], ["Si", 0.996, 0.0023, 0.0866], ["Si", 0.2462, 0.2544, 0.0858], ["Si", 0.997, 0.5006, 0.0857], ["Si", 0.2496, 0.7467, 0.0865], ["Si", 0.4992, 0.0025, 0.0882], ["Si", 0.7486, 0.2533, 0.0855], ["Si", 0.4966, 0.5026, 0.0848], ["Si", 0.7479, 0.751, 0.0852], ["Si", 0.1167, 0.3729, 0.0408], ["Si", 0.3774, 0.1309, 0.0455], ["Si", 0.1207, 0.8743, 0.0458], ["Si", 0.3632, 0.6159, 0.0396], ["Si", 0.6261, 0.3841, 0.0409], ["Si", 0.8729, 0.1257, 0.0419], ["Si", 0.6161, 0.8753, 0.0438], ["Si", 0.8725, 0.6263, 0.0409], ["Si", 0.9757, 0.2659, 0.9963], ["Si", 0.264, 0.9873, 0.0076], ["Si", 0.0181, 0.7352, 0.0008], ["Si", 0.2114, 0.5124, 0.9941], ["Si", 0.5148, 0.2411, 0.0008], ["Si", 0.7182, 0.025, 0.0036], ["Si", 0.4658, 0.7715, 0.003], ["Si", 0.7737, 0.4834, 0.9955], ["O", 0.7697, 0.5669, 0.6348], ["O", 0.5284, 0.1758, 0.6296], ["O", 0.1364, 0.7874, 0.6256], ["Mg", 0.388, 0.8563, 0.9244], ["Mg", 0.6821, 0.6271, 0.7453], ["O", 0.879, 0.8792, 0.4401], ["Mg", 0.9831, 0.2228, 0.6847], ["Mg", 0.5628, 0.0714, 0.5205], ["Mg", 0.4341, 0.0375, 0.7698], ["O", 0.9494, 0.289, 0.7417], ["O", 0.2313, 0.24, 0.5703], ["Mg", 0.2368, 0.0811, 0.8325], ["O", 0.5383, 0.6248, 0.7831], ["Mg", 0.6084, 0.3966, 0.9221], ["O", 0.8695, 0.7893, 0.6597], ["O", 0.474, 0.2828, 0.9524], ["O", 0.2564, 0.468, 0.531], ["Mg", 0.6113, 0.5188, 0.6554], ["Mg", 0.9186, 0.8424, 0.7591], ["O", 0.145, 0.1578, 0.7042], ["O", 0.9712, 0.3093, 0.864], ["Mg", 0.5044, 0.9894, 0.6264], ["Mg", 0.2214, 0.6456, 0.5181], ["O", 0.8184, 0.9576, 0.7273], ["O", 0.4488, 0.9693, 0.5634], ["Mg", 0.2796, 0.8002, 0.8495], ["O", 0.2197, 0.059, 0.9657], ["Mg", 0.3438, 0.3073, 0.8285], ["O", 0.7057, 0.2694, 0.8916], ["O", 0.2959, 0.0619, 0.6329], ["Mg", 0.1052, 0.0503, 0.9184], ["O", 0.0583, 0.7206, 0.527], ["O", 0.9646, 0.0507, 0.5635], ["O", 0.9034, 0.0933, 0.6491], ["Mg", 0.8254, 0.9705, 0.5917], ["O", 0.1971, 0.9708, 0.5428], ["Mg", 0.9409, 0.4814, 0.7438], ["O", 0.9931, 0.6417, 0.8746], ["O", 0.8739, 0.374, 0.9866], ["Mg", 0.7621, 0.3062, 0.7411], ["Mg", 0.7251, 0.8309, 0.5268], ["Mg", 0.3433, 0.3167, 0.5142], ["Mg", 0.9345, 0.2049, 0.596], ["O", 0.5052, 0.3751, 0.811], ["O", 0.2899, 0.4431, 0.7432], ["O", 0.5161, 0.5245, 0.8916], ["Mg", 0.43, 0.7794, 0.6956], ["Mg", 0.947, 0.9448, 0.6816], ["O", 0.4112, 0.8281, 0.6355], ["Mg", 0.1004, 0.7354, 0.9141], ["Mg", 0.1844, 0.5871, 0.7533], ["Mg", 0.601, 0.2056, 0.8353], ["O", 0.1936, 0.236, 0.7948], ["O", 0.6806, 0.9559, 0.6342], ["Mg", 0.9001, 0.6453, 0.8162], ["Mg", 0.4676, 0.4632, 0.7586], ["O", 0.6275, 0.7253, 0.5635], ["Mg", 0.8392, 0.4533, 0.5947], ["Mg", 0.623, 0.0838, 0.9213], ["O", 0.3378, 0.9318, 0.8119], ["Mg", 0.721, 0.8868, 0.8403], ["O", 0.7396, 0.7637, 0.8914], ["O", 0.6549, 0.0376, 0.8631], ["O", 0.7612, 0.7182, 0.48], ["Mg", 0.7534, 0.7291, 0.6099], ["O", 0.7906, 0.5038, 0.5379], ["O", 0.6068, 0.7142, 0.6948], ["Mg", 0.827, 0.6033, 0.8965], ["O", 0.9389, 0.0185, 0.8941], ["Mg", 0.7161, 0.8603, 0.687], ["O", 0.4693, 0.9789, 0.4757], ["O", 0.379, 0.3634, 0.4492], ["O", 0.7675, 0.5242, 0.841], ["Mg", 0.3353, 0.5177, 0.9013], ["Mg", 0.0876, 0.4779, 0.6438], ["O", 0.2308, 0.2073, 0.4788], ["Mg", 0.7199, 0.1404, 0.6491], ["O", 0.8669, 0.804, 0.5677], ["O", 0.9727, 0.7953, 0.9561], ["Mg", 0.9026, 0.632, 0.5117], ["O", 0.8573, 0.6726, 0.7526], ["O", 0.5393, 0.4728, 0.5927], ["O", 0.9649, 0.4962, 0.474], ["O", 0.1202, 0.6327, 0.9817], ["O", 0.1417, 0.6219, 0.4434], ["O", 0.3328, 0.6873, 0.5679], ["O", 0.7642, 0.4754, 0.7217], ["O", 0.4703, 0.8013, 0.8642], ["Mg", 0.8726, 0.378, 0.505], ["O", 0.2649, 0.498, 0.631], ["Mg", 0.1145, 0.3926, 0.5596], ["Mg", 0.4735, 0.7891, 0.5778], ["Mg", 0.0322, 0.9012, 0.531], ["Mg", 0.2055, 0.8762, 0.767], ["Mg", 0.857, 0.623, 0.6858], ["Mg", 0.057, 0.1455, 0.7639], ["O", 0.7943, 0.245, 0.4768], ["O", 0.7678, 0.2793, 0.6043], ["O", 0.9848, 0.2785, 0.5385], ["O", 0.2816, 0.6686, 0.6964], ["O", 0.749, 0.9872, 0.9554], ["O", 0.3568, 0.9115, 0.7289], ["Mg", 0.4789, 0.7947, 0.7974], ["Mg", 0.3349, 0.9195, 0.5093], ["O", 0.255, 0.6719, 0.8925], ["O", 0.74, 0.2262, 0.7964], ["O", 0.5025, 0.7393, 0.9548], ["O", 0.8823, 0.8352, 0.8192], ["Mg", 0.0864, 0.36, 0.8197], ["O", 0.4271, 0.1453, 0.8277], ["Mg", 0.1876, 0.2025, 0.6299], ["O", 0.7313, 0.5224, 0.9473], ["O", 0.0457, 0.306, 0.6347], ["Mg", 0.482, 0.9879, 0.8543], ["O", 0.6237, 0.1202, 0.4441], ["O", 0.0442, 0.518, 0.7934], ["Mg", 0.3658, 0.507, 0.5785], ["O", 0.4884, 0.2288, 0.5397], ["O", 0.0116, 0.5254, 0.5909], ["Mg", 0.3378, 0.498, 0.6863], ["O", 0.2373, 0.4425, 0.9492], ["O", 0.0688, 0.8667, 0.7222], ["Mg", 0.1063, 0.7356, 0.6843], ["Mg", 0.3821, 0.1424, 0.581], ["Mg", 0.8077, 0.3468, 0.8407], ["O", 0.0943, 0.0035, 0.7984], ["O", 0.3541, 0.8733, 0.9897], ["Mg", 0.847, 0.8817, 0.9221], ["Mg", 0.2882, 0.0438, 0.6945], ["Mg", 0.0165, 0.7066, 0.5878], ["O", 0.0087, 0.0326, 0.4804], ["O", 0.2254, 0.4267, 0.8582], ["Mg", 0.2857, 0.6873, 0.629], ["Mg", 0.3443, 0.1538, 0.9305], ["O", 0.676, 0.182, 0.7084], ["O", 0.5018, 0.4298, 0.6951], ["Mg", 0.5168, 0.2452, 0.6892], ["O", 0.0144, 0.2219, 0.9482], ["O", 0.7264, 0.0093, 0.5337], ["Mg", 0.1251, 0.3268, 0.9049], ["O", 0.2153, 0.1753, 0.8881], ["O", 0.3965, 0.1652, 0.725], ["O", 0.5913, 0.9398, 0.7859], ["Mg", 0.5762, 0.6969, 0.9024], ["O", 0.4517, 0.0213, 0.9163], ["Mg", 0.2474, 0.9156, 0.5999], ["Mg", 0.62, 0.5577, 0.5381], ["Mg", 0.1229, 0.1382, 0.5272], ["Mg", 0.7109, 0.0663, 0.7588], ["Mg", 0.8665, 0.1132, 0.5136], ["Mg", 0.8811, 0.1877, 0.9005], ["Mg", 0.5926, 0.2989, 0.5863], ["Mg", 0.1459, 0.5916, 0.8437], ["O", 0.0363, 0.5654, 0.6961], ["Mg", 0.5845, 0.5203, 0.8334], ["O", 0.2916, 0.7728, 0.4769], ["O", 0.1608, 0.8979, 0.8855], ["O", 0.214, 0.7106, 0.7986], ["O", 0.5277, 0.519, 0.4857], ["Mg", 0.2584, 0.2689, 0.7386], ["O", 0.6192, 0.1352, 0.9891], ["Mg", 0.0113, 0.9294, 0.8461]]}, "definitions": "The barrier for holes is the channel's valence edge less the insulator's, and that for electrons is the insulator's conduction edge less the channel's. By our own rule, the glass's valence edge passes over one filled level for every 20 anions, which in oxides usually puts it 0.2 to 0.7 eV under the highest, and with nitrogen can put it further. Its conduction edge passes over up to as many empty levels that are spread over fewer than ten atoms.", "run_times": ["r²SCAN and HSE06 on the channel's crystal in our DFT code (8 atoms): 26 s on 16 vCPUs (Intel Xeon).", "melt, quench and vibrations of the glass with PET-MAD, 6 runs (132 atoms): 2,167 to 2,276 s each on 4 vCPUs (AMD EPYC).", "r²SCAN relaxation of the glass in our DFT code, 6 runs (132 atoms): 111 to 925 s each on 16 vCPUs (AMD EPYC, Intel Xeon).", "levels of the glass in our DFT code, once with HSE06 and twice with dielectric-dependent PBE0, 6 runs (132 atoms): 323 to 548 s each on 16 vCPUs (AMD EPYC).", "melt and quench of the insulator on the channel with PET-MAD, 10 runs (250 atoms): 1,084 to 1,593 s each on 16 vCPUs (AMD EPYC).", "r²SCAN relaxation of the stack in our DFT code, 10 runs (250 atoms): 84 to 141 s each on 16 vCPUs (AMD EPYC, Intel Xeon)."]}